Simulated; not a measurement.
{"formula": "RbScO2", "space_group": "P6_3/mmc", "property": "refractive index and optical absorption", "method": {"name": "r²SCAN by independent particles, moved to HSE06's gap, without excitons, local fields, phonons or spin–orbit coupling", "program": "dft", "known_error": "In our tests on 54 crystals with direct gaps over 1.2 eV, it missed the refractive index measured below the gap by 3% on average, while Abbe numbers were about a quarter too high, and absorption near the edge was often only half the measured."}, "notes": ["The remaining notes are on the crystal's structure and ground state.", "The gap in r²SCAN is typically 20 to 30% too narrow, by our tests."], "values": {"refractive_index_at_long_wavelengths": 1.89, "electronic_permittivity": 3.57, "refractive_index_at_589_nm": 1.92, "refractive_index_at_589_nm_by_polarisation": {"across c": 1.95, "along c": 1.87}, "birefringence_at_long_wavelengths": 0.073, "birefringence_at_589_nm": 0.078, "abbe_number": 40, "onset_of_direct_absorption_at_1_per_μm_eV": 5.57, "onset_above_band_gap_eV": 0.48, "onset_of_direct_absorption_at_10_per_μm_eV": 5.85, "direct_absorption_at_589_nm_per_μm": 0, "efficiency_of_an_ideal_solar_cell_0.5_μm_thick_by_direct_absorption_percent": 0.0}, "structure": {"cell": {"a": 3.249, "c": 12.786}, "sites": [["Rb", "2c", "1/3", "2/3", 0.25], ["Sc", "2a", 0, 0, 0], ["O", "4f", "1/3", "2/3", 0.584]], "relaxed_in": "r²SCAN", "starting_structure": "a measured one from the Crystallography Open Database"}, "ground_state": {"method": "r²SCAN", "program": "dft", "energy_above_hull_meV_per_atom": 0, "magnetic_order": "none"}, "notes_on_the_results": {"notes": ["Every transition is moved up by 1.13 eV, which makes the least direct gap 5.57 eV, as in HSE06. The band gap in HSE06 is 5.09 eV, and without phonons nothing is absorbed between the two.", "The transition across r²SCAN's least direct gap, at M, is weak: its Kane energy 2|p|²/m is 0.89 eV, as a mean over polarisations (0.00 across c and 2.7 along c). The first transition at that point whose mean Kane energy is 1 eV or more lies 1.08 eV higher.", "Some polarisation reaches 1 per μm at 5.57 eV, and at 5.78 eV all of them do, a spread of 0.21 eV. By axis, it is first reached at 5.78 eV across c and 5.57 eV along c.", "Up to 13 eV, the mean ε₂, smoothed, has peaks of 4.3 at 6.7 eV and 8.4 at 9.7 eV.", "The onsets share the error of HSE06's gap. In our tests on crystals other than halides to which it gave 4 to 6 eV, HSE06 missed 14 measured band gaps by 0.4 eV on average, nearly always too narrow, and 28 edges of absorption by as much, either way."]}, "run_times": {"this_property": ["HSE06 single point with band energies (8 atoms, 72 k-points, bands at 1 k-point): 6 s on 16 vCPUs (AMD EPYC).", "r²SCAN single point with independent-particle optics, 2 runs (8 atoms, 243 k-points): 7 s (1 k-point for the optics, 25 empty bands) and 2.1 min (36 empty bands) on 4 vCPUs (AMD EPYC).", "Together these used 10 vCPU-minutes."]}}